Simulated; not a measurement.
{"formula": "C8H7ClN2", "space_group": "C2/c", "property": "spin–orbit splittings at the band edges", "method": {"name": "r²SCAN with spin–orbit coupling", "program": "dft", "known_error": "In our tests on 11 semiconductors with no atom heavier than tellurium, r²SCAN's split-off energies were typically 5% under the measured ones (in Carrier and Wei, arXiv:cond-mat/0403409), while its gaps are usually too narrow, and its spin splittings have had only one test against measurement (Sakano et al., arXiv:1205.3005)."}, "notes": ["The bands, and so the gap, were made self-consistent with spin–orbit coupling, with no atom moved.", "The crystal has an inversion, which with time reversal keeps every level twofold, so no band's spins are split.", "Coordinates of k are in the reciprocal axes of the conventional cell.", "The remaining notes are on the crystal's structure and ground state.", "In a crystal of molecules, the gap in r²SCAN+rVV10 was typically 35 to 45% narrower than by G₀W₀ in our tests."], "values": {"r²SCAN_gap_without_the_coupling_eV": 3.5, "r²SCAN_gap_with_the_coupling_eV": 3.5, "valence_top_at": "zone-boundary point k = (1, 0, 0)", "conduction_bottom_at": "zone-boundary point k = (1, 0, 0)", "valence_spin_splitting_meV": 0, "valence_spin_splitting_coefficient_α_eV_Å": 0, "conduction_spin_splitting_meV": 0, "conduction_spin_splitting_coefficient_α_eV_Å": 0}, "structure": {"cell": {"a": 16.863, "b": 5.919, "c": 15.58, "beta": 101.09}, "sites": [["C", "8f", 0.048, 0.1648, 0.3925], ["C", "8f", 0.1072, 0.4926, 0.9573], ["C", "8f", 0.1635, 0.309, 0.6618], ["C", "8f", 0.1737, 0.107, 0.62], ["C", "8f", 0.1907, 0.2781, 0.3884], ["C", "8f", 0.2024, 0.074, 0.3476], ["C", "8f", 0.2243, 0.4695, 0.6773], ["C", "8f", 0.2467, 0.0637, 0.5949], ["H", "8f", -0.0028, 0.2367, 0.4169], ["H", "8f", 0.0314, 0.1424, 0.3218], ["H", "8f", 0.0644, 0.0025, 0.4241], ["H", "8f", 0.1259, 0.0173, 0.1067], ["H", "8f", 0.1551, 0.0521, 0.8351], ["H", "8f", 0.2149, 0.372, 0.2085], ["H", "8f", 0.2455, 0.4058, 0.9378], ["N", "8f", 0.1003, 0.3298, 0.997], ["N", "8f", 0.116, 0.323, 0.4128], ["Cl", "8f", 0.0728, 0.3595, 0.6961]], "relaxed_in": "r²SCAN+rVV10", "starting_structure": "a measured one from the Crystallography Open Database"}, "ground_state": {"method": "r²SCAN+rVV10", "program": "dft", "energy_above_hull_meV_per_atom": 330, "magnetic_order": "none"}, "notes_on_the_results": {"notes": ["Without the coupling, neither edge is a threefold level that lies clear of the other bands, so no split-off energy is given.", "The remaining notes are on the crystal's structure and ground state.", "Its volume ends 8% smaller than in the measured structure from which it began. The calculation leaves out thermal and zero-point expansion."]}, "run_times": {"this_property": ["r²SCAN single point, 2 runs (72 atoms): 4 s (16 k-points) and 32 s (60 k-points) on 16 vCPUs.", "r²SCAN single point with band energies, 2 runs (72 atoms, 16 k-points): 8 s (bands at 5 k-points) and 18 s (bands at 38 k-points) on 16 vCPUs (AMD EPYC).", "r²SCAN+SOC single point with band energies (72 atoms, 16 k-points, with a search for the band edges over many further k-points): 21 s on 16 vCPUs (AMD EPYC).", "Together these used 22 vCPU-minutes."]}}